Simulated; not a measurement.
{"formula": "Sc3Ag3Ge2Si", "space_group": "P-62m", "property": "relaxed structure and formation energy", "method": {"name": "r²SCAN", "program": "our DFT code", "known_error": "On alloys and other crystals with few anions or none in our tests, it missed measured formation enthalpies by 0.05 eV per atom and volumes by 1.5% on average. Its competing phases and elements may have used any of our builds. Put on one zero, their energies agreed within 0.13 meV per atom in nine of ten, but about one magnetic run in fifty ended in another state."}, "notes": ["A learned potential took the relaxation's first steps, and DFT finished it. No distortion of lower symmetry was looked for, except any that an order of spins or orbitals brings, so the crystal may be unstable against one.", "The hull is built from a list of measured and predicted phases of these elements, in the same method. Most of those were relaxed by a learned potential and then loosely by DFT, which in a few left the potential's cell as it was.", "In our tests the cohesive energies of 22 transition metals missed by 0.4 eV per atom on average, and a compound carries its elements' errors in proportion.", "The states at the Fermi level are averaged over about 0.1 eV.", "The formation energy is relative to hcp Sc (ferromagnetic in r²SCAN, unlike the real metal; the moments lower that metal by about 40 meV per Sc atom), fcc Ag, diamond Ge and diamond Si.", "Our list of phases has no other structure of this formula, so none was compared."], "structure": {"cell": {"a": 6.852, "c": 4.002}, "sites": [["Sc", "3f", 0.4165, 0, 0], ["Ag", "3g", 0.752, 0, 0.5], ["Ge", "2d", "1/3", "2/3", 0.5], ["Si", "1a", 0, 0, 0]], "relaxed_in": "r²SCAN", "before_relaxation": {"source": "a guess, made by putting other elements into another crystal's structure, and relaxing or resizing it with learned potentials", "space_group": "P-62m", "cell": {"a": 6.867, "c": 3.976}, "sites": [["Sc", "3f", 0.4151, 0, 0], ["Ag", "3g", 0.7493, 0, 0.5], ["Ge", "2d", "1/3", "2/3", 0.5], ["Si", "1a", 0, 0, 0]]}}, "values": {"formation_energy_eV_per_atom": -0.595, "energy_above_hull_meV_per_atom": 0, "cohesive_energy_eV_per_atom": 4.27, "band_gap_eV": 0.0, "states_at_fermi_level_per_eV_per_atom": 0.15, "unenhanced_sommerfeld_coefficient_mJ_per_K2_per_mol_of_atoms": 0.35, "density_g_per_cm3": 6.45, "volume_Å3_per_atom": 18.08, "magnetic_order": "none", "dimensions_of_bonding": 3, "is_polar": false, "nearest_neighbours_Å": {"Ag–Si": 2.62, "Ag–Ge": 2.63, "Sc–Si": 2.85}, "neighbours": {"Sc": "1 Si at 2.85 Å, 4 Ge at 2.87 Å, 6 Ag (2 at 3.05 and 4 at 3.19 Å) and 4 Sc at 3.57 Å", "Ag": "2 Si at 2.62 Å, 2 Ge at 2.63 Å, 2 Ag at 2.94 Å and 6 Sc (2 at 3.05 and 4 at 3.19 Å)", "Ge": "3 Ag at 2.63 Å and 6 Sc at 2.87 Å", "Si": "6 Ag at 2.62 Å and 3 Sc at 2.85 Å"}, "shortest_distances_of_other_pairs_Å": {"Ge–Ge": 3.96}, "lowest_mixture_of_other_formulas": [{"formula": "ScAgGe", "space_group": "P-62m", "share_of_atoms": 0.667, "formation_energy_eV_per_atom": -0.602, "structure_is_from": "the Materials Project"}, {"formula": "ScSi", "space_group": "Cmcm", "share_of_atoms": 0.222, "formation_energy_eV_per_atom": -0.87, "structure_is_from": "the Materials Project"}, {"formula": "Ag", "share_of_atoms": 0.111}], "energy_above_that_mixture_meV_per_atom": -1}, "repeats": [{"of": "relaxation and ground state", "report": ["VASP relaxed Sc₃Ag₃Ge₂Si again in r²SCAN, from our DFT code's structure but with its own starting spins, with VASP's own PAW files and energies of the elements. Our DFT code's values are in brackets.", "It has space group P-62m, with a = 6.852 Å (6.852 Å), c = 3.999 Å (4.002 Å), and no atom shifted by more than 0.002 Å within the cell.", "Formation energy: −0.596 eV per atom (−0.595).", "Volume: 18.07 Å³ per atom (18.08).", "Gap: 0.00 eV (0.00)."], "run_times": {"this_calculation": ["The learned potential PET-OMat, finite-difference Hessian to precondition DFT's relaxation, 2 runs (9 atoms): 12 to 13 s each on 4 vCPUs (AMD EPYC)."]}}], "notes_on_the_results": {"notes": ["The relaxed crystal is itself among the listed phases, one built by analogy with a form of Sc₃Ru₃Ge₂Si.", "No lower state came from starting with parallel spins.", "It has no gap, as the valence and conduction bands overlap, by at least 0.31 eV."]}, "run_times": {"relaxation_and_ground_state": ["The learned potential PET-MAD, first guess at the structure, which DFT may not use (9 atoms): 12 s on 4 vCPUs (AMD EPYC).", "Our DFT code, r²SCAN single point, 5 runs (9 atoms): from 8 s (225 k-points, light settings) to 25 s (768 k-points) on 4 vCPUs (AMD EPYC), summing to 77 s.", "Our DFT code, r²SCAN relaxation (9 atoms, 360 k-points, 4 steps): 30 s on 4 vCPUs (AMD EPYC).", "Our DFT code, r²SCAN single point with band energies, 2 runs (9 atoms, 360 k-points): 12 s (bands at 134 k-points) and 20 s (bands at 372 k-points) on 16 vCPUs (AMD EPYC).", "Our DFT code, r²SCAN single point with band energies, 2 runs (9 atoms, 360 k-points): 12 s (bands at 8 k-points) and 18 s (bands at 14 k-points) on 4 vCPUs (AMD EPYC).", "Together these used 18 vCPU-minutes."]}}